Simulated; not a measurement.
{"formula": "ZrTi4Rh", "space_group": "C2/m", "property": "Bader charges", "method": {"name": "r²SCAN, with Bader's analysis of the density", "program": "our DFT code", "known_error": "In our tests on over 100 crystals, our DFT code's and VASP's mean charges of an element differed by 0.01 e in the median, and by about 0.3 e at most, in perchlorates, where our DFT code's match a calculation with all the electrons."}, "notes": ["Sites are numbered by element in the order of the structure's list, and are given only where an element's atoms differ by 0.05 e or more.", "A Bader charge is not an oxidation state: in a salt it's usually smaller, and in an alloy it also counts how the atoms share the space.", "Our own script averages the atoms' charges, and gives any maximum of the density on a bond between two like atoms of a non-metal or metalloid to those atoms.", "Electrons between the atoms, as in an electride, count as an atom's unless the density has a maximum there."], "caution": "The crystal's structure or ground state is in some doubt; see the notes after the results.", "values": {"mean_charges_e": {"Zr": 0.8, "Ti": 0.44, "Rh": -2.57}, "charges_of_unlike_sites_e": {"Ti1": 0.16, "Ti2": 0.73}, "mean_basin_volumes_Å3": {"Zr": 17.1, "Ti": 14.9, "Rh": 27.2}}, "structure": {"cell": {"a": 9.755, "b": 4.573, "c": 5.539, "beta": 122.79}, "sites": [["Zr", "2a", 0, 0, 0], ["Ti", "4i", 0.3004, 0, 0.6612], ["Ti", "4i", 0.3435, 0, 0.1862], ["Rh", "2c", 0, 0, 0.5]], "relaxed_in": "r²SCAN", "starting_structure": "a calculated one from the Alexandria database"}, "ground_state": {"method": "r²SCAN", "program": "our DFT code", "energy_above_hull_meV_per_atom": 67, "magnetic_order": "antiferromagnetic", "kind_of_order_is_decided_in_this_method": false}, "notes_on_the_results": {"notes": ["The remaining notes are on the crystal's structure and ground state.", "The magnetic order is undecided, since the lowest states are too close to rank with confidence. DFT often gives a metal weak moments that the real one lacks, so this one's may not be real."]}, "run_times": {"this_property": ["Our DFT code, r²SCAN single point with Bader charges (6 atoms, 864 k-points, spin-polarised): 81 s on 16 vCPUs (AMD EPYC)."]}}